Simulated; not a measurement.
{"series": "Selective deposition: a molecule's loss from a layer of each inhibitor on wurtzite CoO(0001) with 5.7 bridging OH per nm² (a model of cobalt's native oxide), by heat", "what_changes": "the inhibitor", "about": "These values are gathered from the members' own records, and the series may have further members that aren't given here. A pair of members is compared in the methods that have both. The methods disagree on it if two put it in opposite orders, each by more than any stated margin, and it's otherwise too close to tell if one is within that margin. Signs are counted likewise. A percentage is null where the mean size is within the margin. Agreement between methods doesn't show that they're right.", "quantities": [{"quantity": "the energy of the fastest reaction's top, from the reactants, in eV", "methods_and_checks": ["Each member is the first loss from one small, full layer, of a molecule from its better-held half (or of the nearest pairs, for a disulfide). A molecule's going back as it came is left out of the losses by heat. Which sorts were searched depends on what lies near those molecules, such as a proton of the face's, so a difference between members may be their packings' doing. A lower path, or another reaction altogether, may exist. Plane-wave PAW DFT on slabs in the DFT code. Learned potentials proposed the structures, r²SCAN+rVV10 converged them, and any other method is a single point on those. Energies have no zero-point terms. The fastest of the searched reactions is taken for each member, by transition-state theory at 250 °C and 10 Pa, so its sort can change along the series. No rate can exceed the gas's collisions with a site. A star marks what is bound to the surface, and an amorphous face is one small patch, whose sites may not be typical. A product can fall back until its by-product leaves, or until a further step uses it up, which is assumed to take a second. An H atom that splits off an arriving molecule on a metal is assumed not to return. This method's transition states missed our check against measurements: r²SCAN+rVV10 put 18 of 19, mostly of small molecules on silicon and metals, lower against the gas than experiments do, and was off by 0.38 eV on average (76% of their mean size, or 3.7 decades in a rate at 250 °C), and rev-vdW-DF2 by 0.30 eV (59%). A second check judged r²SCAN+rVV10's mean errors by pass marks that we fixed beforehand. Its measurements are mostly of small molecules, and its desorptions mostly of weakly bound ones, near 200 K. The 55 free-energy barriers to desorption from metals were 22% off, mostly too high, which passes, but is no better than guessing one value for all (rev-vdW-DF2 was 30% off, mostly too low, and misses). Without Au and Ag r²SCAN+rVV10's error is 32%, which would miss. The 31 on bare oxides and graphite were 18% off, which passes (rev-vdW-DF2 was 29% off, and misses). The 20 prefactors of desorption were 1.5 decades off, mostly too high, which only just passes, but is no better than guessing one value for all. The 16 free-energy barriers to a first reaction on metals were 26% off, mostly too low, which misses (rev-vdW-DF2 was 26% off, mostly too low, and misses). The 14 free-energy barriers to a layer's decomposition on metals were 51% off, mostly too high, which misses, and is no better than guessing one value for all (rev-vdW-DF2 was 50% off, and misses). The worst was four times too high, in a perfect layer that left its fragments no free site, and 3 more layers gave no value. The 10 chances that a precursor reacts at a collision were 4.2 decades off, too high in 8, which misses, and is no better than guessing one value for all (rev-vdW-DF2 was 4.0 decades off, too high in 8, and misses). About half of those references are our estimates from the dose that saturates a face, whereas the calculation is for its best site. The 12 chances that H₂ or CH₄ reacts at a collision with a metal were 1.6 decades off, too high in 12, which passes (rev-vdW-DF2 was 1.0 decades off, too high in 10, and passes). The 43 full layers' densities were 27% off, which misses. On metals the outcome was right for 42 of 43 molecules that react on heating, and 18 of 27 that leave whole, which misses. Another 5 of its slowest cases hadn't ended. No rate was checked for a precursor of Mo, Ru or Hf, on a native oxide, or for any precursor on a layer. These are calculated steps on ideal slabs, and no forecast of whether or where a film grows, even where the methods agree. A rule that we built on such steps called 22 of 50 published cases of selective deposition rightly (44%), where always saying “no selectivity” gets 25. On the cobalt oxide, rev-vdW-DF2 and optB88-vdW nearly close the slab's gap (to 0.1 and 0.2 eV, against 0.9 in r²SCAN+rVV10 and 2.6 in HSE06-D3(BJ)), so their values there deserve less trust. For two layers' loss by heat they put the products 0.4 to 1.1 eV (18 to 36%) below r²SCAN+rVV10's, where HSE06-D3(BJ) put them 0.3 eV above."], "members": [{"member": "BuPO₃H₂ [butylphosphonic acid]", "note": "C₄H₉O₃P* + H* → C₄H₁₀ + O₃P*. The layer is crowded, in that its weakest molecule gains 0.6 eV less than a lone one in r²SCAN+rVV10. Any one molecule's loss can relieve that, so a fast loss may only thin the layer. ", "r²SCAN+rVV10": 2.83, "rev-vdW-DF2": 2.81, "optB88-vdW": 2.81, "HSE06-D3(BJ)": 3.08}, {"member": "BuSH [butanethiol]", "note": "C₄H₉S* → C₄H₈ + SH*. ", "r²SCAN+rVV10": 2.06, "rev-vdW-DF2": 1.9, "optB88-vdW": 1.92, "HSE06-D3(BJ)": 2.55}, {"member": "EtOH [ethanol]", "note": "C₂H₅O* → C₂H₄O + H*. Its top has no imaginary vibration among the atoms that were moved, so it's very flat, or needs more of the face to move. In r²SCAN+rVV10 its products lie 0.79 eV above that top, which can matter more to its rate. The layer is crowded, in that its weakest molecule gains up to 0.3 eV less than a lone one in r²SCAN+rVV10. Any one molecule's loss can relieve that, so a fast loss may only thin the layer.", "r²SCAN+rVV10": 1.46, "rev-vdW-DF2": 1.45, "optB88-vdW": 1.38, "HSE06-D3(BJ)": 1.47}, {"member": "Hacac [acetylacetone (enol)]", "note": "C₅H₇O₂* + H* → Hacac. In r²SCAN+rVV10 its products lie 1.03 eV above that top, which can matter more to its rate.", "r²SCAN+rVV10": 1.91, "rev-vdW-DF2": 1.35, "optB88-vdW": 1.49, "HSE06-D3(BJ)": 2.14}, {"member": "SiMe₂(NMe₂)₂ [bis(dimethylamino)dimethylsilane]", "note": "C₄H₁₂NOSi* + H* → C₄H₁₃NOSi. Its saddle is very loose, or another motion's. In r²SCAN+rVV10 its products lie 0.67 eV above that top, which can matter more to its rate.", "r²SCAN+rVV10": 1.77, "rev-vdW-DF2": 1.21, "optB88-vdW": 1.3, "HSE06-D3(BJ)": 2.01}, {"member": "SiMe₃(NMe₂) [(dimethylamino)trimethylsilane]", "note": "C₃H₉OSi* + H* → C₃H₁₀OSi. Its saddle is very loose, or another motion's. In r²SCAN+rVV10 its products lie 1.17 eV above that top, which can matter more to its rate.", "r²SCAN+rVV10": 1.41, "rev-vdW-DF2": 0.87, "optB88-vdW": 0.97, "HSE06-D3(BJ)": 1.61}, {"member": "aniline", "note": "C₆H₆N* + H* → aniline. In r²SCAN+rVV10 its products lie 1.10 eV above that top, which can matter more to its rate.", "r²SCAN+rVV10": 0.87, "rev-vdW-DF2": 0.74, "optB88-vdW": 0.79, "HSE06-D3(BJ)": 0.9}, {"member": "hexyne [3-hexyne]", "note": "C₆H₁₁O* + H* → C₆H₁₂O. Its saddle is very loose, or another motion's. In r²SCAN+rVV10 its products lie 0.81 eV above that top, which can matter more to its rate. The C₆H₁₂O that leaves is the enol. The ketone wasn't searched, and may leave sooner.", "r²SCAN+rVV10": 1.92, "rev-vdW-DF2": 1.56, "optB88-vdW": 1.6, "HSE06-D3(BJ)": 2.09}]}, {"quantity": "the fastest reaction's effective free-energy barrier G at 250 °C, in eV, such that its rate for a site is (kT/h) exp(−G/kT)", "methods_and_checks": ["Each member is the first loss from one small, full layer, of a molecule from its better-held half (or of the nearest pairs, for a disulfide). A molecule's going back as it came is left out of the losses by heat. Which sorts were searched depends on what lies near those molecules, such as a proton of the face's, so a difference between members may be their packings' doing. A lower path, or another reaction altogether, may exist. Plane-wave PAW DFT on slabs in the DFT code. Learned potentials proposed the structures, r²SCAN+rVV10 converged them, and any other method is a single point on those. Energies have no zero-point terms. The fastest of the searched reactions is taken for each member, by transition-state theory at 250 °C and 10 Pa, so its sort can change along the series. No rate can exceed the gas's collisions with a site. A star marks what is bound to the surface, and an amorphous face is one small patch, whose sites may not be typical. A product can fall back until its by-product leaves, or until a further step uses it up, which is assumed to take a second. An H atom that splits off an arriving molecule on a metal is assumed not to return. This method's transition states missed our check against measurements: r²SCAN+rVV10 put 18 of 19, mostly of small molecules on silicon and metals, lower against the gas than experiments do, and was off by 0.38 eV on average (76% of their mean size, or 3.7 decades in a rate at 250 °C), and rev-vdW-DF2 by 0.30 eV (59%). A second check judged r²SCAN+rVV10's mean errors by pass marks that we fixed beforehand. Its measurements are mostly of small molecules, and its desorptions mostly of weakly bound ones, near 200 K. The 55 free-energy barriers to desorption from metals were 22% off, mostly too high, which passes, but is no better than guessing one value for all (rev-vdW-DF2 was 30% off, mostly too low, and misses). Without Au and Ag r²SCAN+rVV10's error is 32%, which would miss. The 31 on bare oxides and graphite were 18% off, which passes (rev-vdW-DF2 was 29% off, and misses). The 20 prefactors of desorption were 1.5 decades off, mostly too high, which only just passes, but is no better than guessing one value for all. The 16 free-energy barriers to a first reaction on metals were 26% off, mostly too low, which misses (rev-vdW-DF2 was 26% off, mostly too low, and misses). The 14 free-energy barriers to a layer's decomposition on metals were 51% off, mostly too high, which misses, and is no better than guessing one value for all (rev-vdW-DF2 was 50% off, and misses). The worst was four times too high, in a perfect layer that left its fragments no free site, and 3 more layers gave no value. The 10 chances that a precursor reacts at a collision were 4.2 decades off, too high in 8, which misses, and is no better than guessing one value for all (rev-vdW-DF2 was 4.0 decades off, too high in 8, and misses). About half of those references are our estimates from the dose that saturates a face, whereas the calculation is for its best site. The 12 chances that H₂ or CH₄ reacts at a collision with a metal were 1.6 decades off, too high in 12, which passes (rev-vdW-DF2 was 1.0 decades off, too high in 10, and passes). The 43 full layers' densities were 27% off, which misses. On metals the outcome was right for 42 of 43 molecules that react on heating, and 18 of 27 that leave whole, which misses. Another 5 of its slowest cases hadn't ended. No rate was checked for a precursor of Mo, Ru or Hf, on a native oxide, or for any precursor on a layer. These are calculated steps on ideal slabs, and no forecast of whether or where a film grows, even where the methods agree. A rule that we built on such steps called 22 of 50 published cases of selective deposition rightly (44%), where always saying “no selectivity” gets 25. On the cobalt oxide, rev-vdW-DF2 and optB88-vdW nearly close the slab's gap (to 0.1 and 0.2 eV, against 0.9 in r²SCAN+rVV10 and 2.6 in HSE06-D3(BJ)), so their values there deserve less trust. For two layers' loss by heat they put the products 0.4 to 1.1 eV (18 to 36%) below r²SCAN+rVV10's, where HSE06-D3(BJ) put them 0.3 eV above."], "members": [{"member": "BuPO₃H₂ [butylphosphonic acid]", "note": "C₄H₉O₃P* + H* → C₄H₁₀ + O₃P*. In r²SCAN+rVV10 that rate is 10^-12.7 s⁻¹. The layer is crowded, in that its weakest molecule gains 0.6 eV less than a lone one in r²SCAN+rVV10. Any one molecule's loss can relieve that, so a fast loss may only thin the layer. ", "r²SCAN+rVV10": 2.67, "rev-vdW-DF2": 2.65, "optB88-vdW": 2.65, "HSE06-D3(BJ)": 3.45}, {"member": "BuSH [butanethiol]", "note": "C₄H₉S* → C₄H₈ + SH*. In r²SCAN+rVV10 that rate is 10^-4.8 s⁻¹.", "r²SCAN+rVV10": 1.85, "rev-vdW-DF2": 1.69, "optB88-vdW": 1.72, "HSE06-D3(BJ)": 2.34}, {"member": "EtOH [ethanol]", "note": "C₂H₅O* → C₂H₄O + H*. Its top has no imaginary vibration among the atoms that were moved, so it's very flat, or needs more of the face to move. In r²SCAN+rVV10 its products lie 0.79 eV above that top, which can matter more to its rate. In r²SCAN+rVV10 that rate is 10^-0.9 s⁻¹. The layer is crowded, in that its weakest molecule gains up to 0.3 eV less than a lone one in r²SCAN+rVV10. Any one molecule's loss can relieve that, so a fast loss may only thin the layer.", "r²SCAN+rVV10": 1.45, "rev-vdW-DF2": 1.36, "optB88-vdW": 1.29, "HSE06-D3(BJ)": 1.49}, {"member": "Hacac [acetylacetone (enol)]", "note": "C₅H₇O₂* + H* → Hacac. In r²SCAN+rVV10 its products lie 1.03 eV above that top, which can matter more to its rate. In r²SCAN+rVV10 that rate is 10^-9.1 s⁻¹.", "r²SCAN+rVV10": 2.3, "rev-vdW-DF2": 1.38, "optB88-vdW": 1.71, "HSE06-D3(BJ)": 2.55}, {"member": "SiMe₂(NMe₂)₂ [bis(dimethylamino)dimethylsilane]", "note": "C₄H₁₂NOSi* + H* → C₄H₁₃NOSi. Its saddle is very loose, or another motion's. In r²SCAN+rVV10 its products lie 0.67 eV above that top, which can matter more to its rate. In r²SCAN+rVV10 that rate is 10^-3.1 s⁻¹.", "r²SCAN+rVV10": 1.68, "rev-vdW-DF2": 1.1, "optB88-vdW": 1.19, "HSE06-D3(BJ)": 1.91}, {"member": "SiMe₃(NMe₂) [(dimethylamino)trimethylsilane]", "note": "C₃H₉OSi* + H* → C₃H₁₀OSi. Its saddle is very loose, or another motion's. In r²SCAN+rVV10 its products lie 1.17 eV above that top, which can matter more to its rate. In r²SCAN+rVV10 that rate is 10^-5.5 s⁻¹.", "r²SCAN+rVV10": 1.92, "rev-vdW-DF2": 1.03, "optB88-vdW": 1.43, "HSE06-D3(BJ)": 2.25}, {"member": "aniline", "note": "C₆H₆N* + H* → aniline. In r²SCAN+rVV10 its products lie 1.10 eV above that top, which can matter more to its rate. In r²SCAN+rVV10 that rate is 10^-0.4 s⁻¹.", "r²SCAN+rVV10": 1.4, "rev-vdW-DF2": 0.73, "optB88-vdW": 1.04, "HSE06-D3(BJ)": 1.74}, {"member": "hexyne [3-hexyne]", "note": "C₆H₁₁O* + H* → C₆H₁₂O. Its saddle is very loose, or another motion's. In r²SCAN+rVV10 its products lie 0.81 eV above that top, which can matter more to its rate. In r²SCAN+rVV10 that rate is 10^-6.0 s⁻¹. The C₆H₁₂O that leaves is the enol. The ketone wasn't searched, and may leave sooner.", "r²SCAN+rVV10": 1.98, "rev-vdW-DF2": 1.49, "HSE06-D3(BJ)": 2.07}]}]}